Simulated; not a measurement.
{"material": "ZrSi on CdTe(001)", "family": "semiconductors under one contact", "design": {"semiconductor": "CdTe", "face": "(001)", "contact": "ZrSi"}, "name": "ZrSi on CdTe(001)", "semiconductor": "CdTe", "semiconductor_face": "(001)", "contact": "ZrSi", "contact_structure": "FeB type", "contact_space_group": "Pnma", "spin": "none, so any magnetic order is left out", "terminating_element": null, "segregated_element": null, "method": "Periodic cells of alternating semiconductor and contact, each with two interfaces and its own orientation of the contact, which takes the strain. The learned potential PET-MAD chose each cell's endings and arrangement. Our DFT code then relaxed all but the semiconductor's middle in r²SCAN (PAW, 480 eV). A barrier joins r²SCAN's Fermi level to the bulk's HSE06 band edges through the electrostatic potential in that middle, with spin–orbit coupling in the valence edge. It and the interface energy are means of the cell's two interfaces. The interface energy is against the bulk semiconductor and the strained contact, whose strain energy is the learned potential's, at the chemical potentials given, which are in the middle of any range that is left free, and against the pure element for any added atoms. That with no reservoir has each cell at the potentials that favour it least, of those that the two crystals allow. A relaxation has settled once its forces are under 0.12 eV/Å and the next step promises under 0.03 eV, or once they are under 0.35 eV/Å and two steps have gained under 0.03 eV.", "check_against_measurements": {"summary": "The calculated electron barriers were compared with 84 published values, for cleanly laid metals and a few silicides on 16 semiconductors, and their difference between two semiconductors under one contact was 0.42 eV off (root mean square), or 0.38 eV without two partly finished cases. Diamond, SiC, GaN and ZnO were then set aside, as their barriers had been 0.6 to 1.2 eV off in separate checks of changing the contact, and on the other eleven it was 0.30 eV off, against 0.58 eV for predicting none, with barriers that were 0.16 eV too low on average, and nearly 0.4 eV on ZnS, ZnTe and CdTe. The difference between two contacts on one III–V crystal was worse than predicting none, and so was that between two nitrides or other such compounds on Si or Ge. On Ge, counting a later comparison, six of the seven contacts that were calculated under 0.35 eV measure 0.49 to 0.60. The ordered alloys, InAs, GaSb, AlSb, AlP, BP, BAs, BeTe, CdSe, the polar faces of CdS, compound contacts on any of these but Si and Ge, hole barriers, interface energies and the effect of changing the face are unchecked.", "properties": {"electron barrier": {"bar": "missed, with an error in a change of 0.42 eV, against a bar of 0.40 and 1.50 for predicting no change, once two partly finished cases are counted", "least_change_taken_as_resolved": "0.45 eV"}}, "failed": {"a barrier's change between two contacts on one III–V crystal": "an error in a change of 0.22 eV, against a bar of 0.40 and 0.17 for predicting no change", "a barrier's change between two nitrides or other such compounds on Si or Ge": "an error in a change of 0.36 eV, against a bar of 0.40 and 0.26 for predicting no change"}}, "notes": ["every interface is clean and at 0 K; the search lets the outer 3 to 4 Å of each crystal mix, which for a reactive metal can take up most or all of the contact, as that may be only 11 Å thick", "the search is short and can miss the lowest arrangement, and the barriers have no image lowering or band bending", "the k-mesh is shifted to leave out the zone's centre, so states at a band's very edge aren't sampled; a negative barrier means that the Fermi level lies in the band, and its size is rough", "VASP supplied the band edges' small steps from the k-mesh to the true extrema, and the spin–orbit shift"], "caution": "Some of these results are doubtful; see the notes after them.", "electron_barrier_eV": 0.8, "hole_barrier_eV": 0.44, "hse06_band_gap_eV": 1.24, "interface_energy_J_per_m2": 0.74, "interface_energy_with_no_reservoir_J_per_m2": 1.65, "values_are": "means over the cells", "cells_without_a_result": 0, "barrier_standard_error_eV": 0.35, "barrier_standard_error_is": "from these cells' scatter", "chemical_potentials_against_the_elements_eV": {"Cd": -0.57, "Te": -0.57, "Zr": -0.99, "Si": -0.99}, "cells": [{"contact_face": "(001)", "contact_strains_percent": [4.7, -3.3], "area_angstrom2": 107.6, "formula": "Cd35Si40Te42Zr45", "electron_barrier_eV": 0.46, "hole_barrier_eV": 0.78, "interface_energy_J_per_m2": 1.0, "rough_electron_barriers_at_the_semiconductors_upper_and_lower_faces_from_the_field_in_its_middle_eV": [0.38, 0.54], "k_mesh": [4, 4, 1], "largest_force_eV_per_angstrom": 0.048, "relaxation_settled": true, "thickest_mixed_layer_angstrom": 0.7, "contact_atoms": 85, "contact_atoms_over_3.6_angstrom_from_the_semiconductors": 56, "structure_from_the_learned_potential": {"lattice_angstrom": [[4.639, 9.278, 0.0], [-9.278, 4.639, 0.0], [-3.555, 3.498, 39.435]], "species": ["Si", "Si", "Si", "Si", "Zr", "Zr", "Zr", "Zr", "Zr", "Zr", "Si", "Si", "Zr", "Si", "Si", "Zr", "Zr", "Zr", "Zr", "Si", "Te", "Zr", "Te", "Te", "Te", "Te", "Te", "Cd", "Cd", "Cd", "Cd", "Cd", "Te", "Te", "Te", "Te", "Te", "Cd", "Cd", "Cd", "Cd", "Cd", "Te", "Te", "Te", "Te", "Te", "Cd", "Cd", "Cd", "Cd", "Cd", "Te", "Te", "Te", "Te", "Te", "Cd", "Cd", "Cd", "Cd", "Cd", "Te", "Te", "Te", "Te", "Te", "Cd", "Cd", "Cd", "Cd", "Cd", "Te", "Te", "Te", "Te", "Te", "Cd", "Cd", "Cd", "Cd", "Cd", "Te", "Te", "Te", "Te", "Te", "Cd", "Cd", "Cd", "Cd", "Cd", "Te", "Te", "Te", "Te", "Te", "Zr", "Te", "Si", "Si", "Zr", "Zr", "Zr", "Si", "Zr", "Zr", "Zr", "Zr", "Zr", "Si", "Si", "Si", "Si", "Si", "Si", "Si", "Si", "Zr", "Zr", "Zr", "Zr", "Zr", "Zr", "Zr", "Zr", "Si", "Si", "Si", "Si", "Si", "Si", "Si", "Si", "Zr", "Zr", "Zr", "Zr", "Zr", "Zr", "Zr", "Zr", "Si", "Si", "Si", "Si", "Si", "Si", "Si", "Si", "Zr", "Zr", "Zr", "Zr", "Zr", "Zr", "Zr", "Zr", "Si", "Si", "Si", "Si"], "cartesian_positions_angstrom": [[-3.672, 4.1, -15.721], [-0.224, 5.283, -15.689], [-2.523, 12.215, -15.648], [3.236, 6.433, -15.592], [-7.12, 8.558, -15.538], [-0.132, 10.858, -15.557], [-3.648, 9.706, -15.539], [-1.291, 2.757, -15.535], [-4.514, 6.621, -14.329], [-1.061, 7.857, -14.276], [-2.168, 5.302, -14.297], [-5.561, 4.114, -14.275], [-7.945, 5.377, -14.184], [1.247, 6.462, -14.194], [-4.458, 12.19, -14.183], [2.395, 8.93, -14.155], [-2.131, 11.319, -12.999], [-3.402, 3.207, -12.979], [-0.026, 4.465, -12.938], [0.162, 9.931, -12.922], [-6.758, 7.582, -12.718], [-5.912, 10.365, -12.739], [-0.93, 1.76, -12.663], [-3.357, 8.732, -12.617], [2.628, 8.06, -11.243], [-7.112, 4.228, -11.218], [-2.246, 5.152, -11.078], [0.14, 9.286, -10.241], [0.608, 4.842, -9.943], [-5.434, 9.449, -9.865], [-4.748, 4.62, -9.621], [4.605, 9.144, -9.442], [0.078, 11.453, -8.269], [-4.709, 7.069, -8.269], [0.038, 2.416, -8.284], [-0.035, 7.088, -8.27], [-4.618, 11.441, -7.932], [2.214, 6.978, -6.526], [-2.236, 2.323, -6.567], [-2.364, 6.967, -6.602], [-2.171, 11.582, -6.514], [-6.98, 6.949, -6.557], [2.32, 9.278, -4.92], [-2.32, 4.639, -4.92], [-2.32, 9.278, -4.92], [-6.959, 4.639, -4.92], [-6.959, 9.278, -4.92], [-4.639, 9.278, -3.28], [0.0, 0.0, -3.28], [0.0, 4.639, -3.28], [0.0, 9.278, -3.28], [-4.639, 4.639, -3.28], [-4.639, 11.598, -1.64], [0.0, 2.32, -1.64], [0.0, 6.959, -1.64], [0.0, 11.598, -1.64], [-4.639, 6.959, -1.64], [-2.32, 6.959, 0.0], [-2.32, 11.598, 0.0], [-6.959, 6.959, 0.0], [2.32, 6.959, 0.0], [-2.32, 2.32, 0.0], [-2.32, 9.278, 1.64], [-6.959, 4.639, 1.64], [-6.959, 9.278, 1.64], [2.32, 9.278, 1.64], [-2.32, 4.639, 1.64], [0.0, 4.639, 3.28], [0.0, 9.278, 3.28], [-4.639, 4.639, 3.28], [-4.639, 9.278, 3.28], [0.0, 0.0, 3.28], [0.0, 6.959, 4.92], [0.0, 11.598, 4.92], [-4.639, 6.959, 4.92], [-4.639, 11.598, 4.92], [0.0, 2.32, 4.92], [-6.967, 7.08, 6.522], [2.322, 6.786, 6.519], [-2.326, 2.283, 6.556], [-2.296, 7.123, 6.576], [-2.313, 11.439, 6.578], [2.08, 9.14, 8.056], [-6.905, 4.651, 8.024], [-2.438, 4.722, 8.105], [-6.651, 9.253, 8.328], [-2.293, 9.29, 8.51], [4.559, 9.177, 9.274], [0.089, 4.659, 9.415], [-4.788, 5.741, 9.654], [0.064, 9.881, 10.105], [-4.334, 8.374, 10.376], [-0.709, 2.247, 10.756], [0.802, 6.615, 11.748], [-4.986, 12.241, 11.797], [-6.113, 4.034, 11.791], [-2.427, 5.304, 11.898], [-3.526, 2.654, 11.991], [-7.165, 7.771, 12.697], [-3.749, 8.903, 13.134], [-0.335, 10.003, 13.19], [-4.757, 6.276, 13.218], [-8.392, 5.155, 13.261], [2.058, 8.67, 13.318], [-1.452, 1.864, 13.36], [-1.383, 7.466, 13.398], [1.192, 5.495, 14.516], [-4.596, 11.309, 14.533], [-5.744, 3.176, 14.569], [-2.288, 4.269, 14.621], [-2.228, 9.948, 14.637], [-5.612, 8.821, 14.644], [0.064, 2.974, 14.753], [-3.412, 1.769, 14.754], [-8.024, 4.146, 15.792], [2.413, 7.597, 15.8], [-4.536, 5.298, 15.806], [-1.047, 6.422, 15.85], [-6.915, 6.678, 15.843], [-3.434, 7.803, 15.919], [0.012, 8.958, 15.959], [-1.141, 0.839, 15.991], [-3.724, 2.774, 17.256], [-2.544, 10.888, 17.22], [-0.224, 3.931, 17.26], [-6.011, 9.713, 17.199], [-6.101, 4.147, 17.273], [-4.93, 12.245, 17.269], [-2.615, 5.287, 17.31], [0.884, 6.446, 17.281], [-0.296, 9.93, 18.515], [-3.761, 8.766, 18.484], [-1.462, 1.816, 18.524], [-7.243, 7.593, 18.456], [2.1, 8.55, 18.582], [-1.37, 7.386, 18.591], [-8.34, 5.071, 18.568], [-4.856, 6.23, 18.571], [-5.776, 3.19, 19.87], [-4.618, 11.302, 19.852], [-2.291, 4.337, 19.889], [1.185, 5.502, 19.861], [-3.392, 1.807, 19.978], [-2.23, 9.928, 19.955], [0.11, 2.96, 19.948], [-5.702, 8.757, 19.921], [2.406, 7.614, 21.149], [-1.069, 6.443, 21.167], [-8.02, 4.124, 21.149], [-4.531, 5.28, 21.168], [0.016, 8.979, 21.253], [-3.45, 7.807, 21.219], [-1.132, 0.854, 21.232], [-6.917, 6.636, 21.195], [-3.702, 2.749, 22.56], [-2.546, 10.891, 22.526], [-0.216, 3.918, 22.507], [-6.021, 9.728, 22.476], [-6.078, 4.123, 22.644], [-4.941, 12.254, 22.605], [-2.601, 5.271, 22.666], [0.861, 6.455, 22.611]]}, "structure_relaxed_in_r2scan": {"lattice_angstrom": [[4.639, 9.278, 0.0], [-9.278, 4.639, 0.0], [-3.524, 3.547, 39.439]], "species": ["Si", "Si", "Si", "Si", "Zr", "Zr", "Zr", "Zr", "Zr", "Zr", "Si", "Si", "Zr", "Si", "Si", "Zr", "Zr", "Zr", "Zr", "Si", "Te", "Zr", "Te", "Te", "Te", "Te", "Te", "Cd", "Cd", "Cd", "Cd", "Cd", "Te", "Te", "Te", "Te", "Te", "Cd", "Cd", "Cd", "Cd", "Cd", "Te", "Te", "Te", "Te", "Te", "Cd", "Cd", "Cd", "Cd", "Cd", "Te", "Te", "Te", "Te", "Te", "Cd", "Cd", "Cd", "Cd", "Cd", "Te", "Te", "Te", "Te", "Te", "Cd", "Cd", "Cd", "Cd", "Cd", "Te", "Te", "Te", "Te", "Te", "Cd", "Cd", "Cd", "Cd", "Cd", "Te", "Te", "Te", "Te", "Te", "Cd", "Cd", "Cd", "Cd", "Cd", "Te", "Te", "Te", "Te", "Te", "Zr", "Te", "Si", "Si", "Zr", "Zr", "Zr", "Si", "Zr", "Zr", "Zr", "Zr", "Zr", "Si", "Si", "Si", "Si", "Si", "Si", "Si", "Si", "Zr", "Zr", "Zr", "Zr", "Zr", "Zr", "Zr", "Zr", "Si", "Si", "Si", "Si", "Si", "Si", "Si", "Si", "Zr", "Zr", "Zr", "Zr", "Zr", "Zr", "Zr", "Zr", "Si", "Si", "Si", "Si", "Si", "Si", "Si", "Si", "Zr", "Zr", "Zr", "Zr", "Zr", "Zr", "Zr", "Zr", "Si", "Si", "Si", "Si"], "cartesian_positions_angstrom": [[-3.695, 4.042, -15.728], [-0.26, 5.224, -15.689], [-2.558, 12.162, -15.645], [3.206, 6.373, -15.573], [-7.159, 8.506, -15.546], [-0.162, 10.82, -15.566], [-3.675, 9.657, -15.537], [-1.325, 2.714, -15.576], [-4.55, 6.592, -14.312], [-1.11, 7.816, -14.259], [-2.217, 5.272, -14.268], [-5.591, 4.079, -14.26], [-7.969, 5.322, -14.209], [1.192, 6.416, -14.175], [-4.499, 12.148, -14.137], [2.344, 8.861, -14.169], [-2.17, 11.302, -12.98], [-3.46, 3.242, -12.899], [-0.097, 4.413, -12.903], [0.119, 9.908, -12.914], [-6.809, 7.55, -12.717], [-6.002, 10.337, -12.67], [-0.979, 1.718, -12.757], [-3.418, 8.73, -12.612], [2.659, 8.111, -11.221], [-7.112, 4.19, -11.196], [-2.203, 4.986, -10.942], [0.154, 9.401, -10.219], [1.083, 5.508, -10.362], [-5.348, 9.388, -9.845], [-4.787, 4.697, -9.59], [4.628, 9.183, -9.33], [0.102, 11.52, -8.243], [-4.7, 7.093, -8.188], [0.038, 2.504, -8.378], [-0.019, 7.174, -8.289], [-4.58, 11.43, -7.918], [2.228, 6.98, -6.54], [-2.152, 2.315, -6.599], [-2.32, 6.949, -6.591], [-2.153, 11.587, -6.505], [-7.078, 6.948, -6.581], [2.32, 9.278, -4.92], [-2.32, 4.639, -4.92], [-2.32, 9.278, -4.92], [-6.959, 4.639, -4.92], [-6.959, 9.278, -4.92], [-4.639, 9.278, -3.28], [0.0, 0.0, -3.28], [0.0, 4.639, -3.28], [0.0, 9.278, -3.28], [-4.639, 4.639, -3.28], [-4.639, 11.598, -1.64], [0.0, 2.32, -1.64], [0.0, 6.959, -1.64], [0.0, 11.598, -1.64], [-4.639, 6.959, -1.64], [-2.32, 6.959, 0.0], [-2.32, 11.598, 0.0], [-6.959, 6.959, 0.0], [2.32, 6.959, 0.0], [-2.32, 2.32, 0.0], [-2.32, 9.278, 1.64], [-6.959, 4.639, 1.64], [-6.959, 9.278, 1.64], [2.32, 9.278, 1.64], [-2.32, 4.639, 1.64], [0.0, 4.639, 3.28], [0.0, 9.278, 3.28], [-4.639, 4.639, 3.28], [-4.639, 9.278, 3.28], [0.0, 0.0, 3.28], [0.0, 6.959, 4.92], [0.0, 11.598, 4.92], [-4.639, 6.959, 4.92], [-4.639, 11.598, 4.92], [0.0, 2.32, 4.92], [-6.97, 7.082, 6.529], [2.317, 6.746, 6.502], [-2.324, 2.29, 6.552], [-2.306, 7.112, 6.594], [-2.317, 11.421, 6.591], [2.097, 9.122, 7.994], [-6.922, 4.645, 8.024], [-2.479, 4.708, 8.114], [-6.634, 9.254, 8.318], [-2.233, 9.27, 8.53], [4.54, 9.181, 9.29], [0.083, 4.633, 9.339], [-4.846, 5.808, 9.659], [0.202, 9.884, 10.108], [-4.205, 8.358, 10.501], [-0.698, 2.264, 10.742], [0.818, 6.614, 11.712], [-4.993, 12.223, 11.816], [-6.122, 4.058, 11.788], [-2.415, 5.337, 11.905], [-3.557, 2.737, 12.014], [-7.206, 7.779, 12.732], [-3.728, 8.952, 13.179], [-0.345, 10.024, 13.218], [-4.753, 6.32, 13.211], [-8.417, 5.143, 13.272], [2.032, 8.659, 13.314], [-1.463, 1.85, 13.363], [-1.349, 7.489, 13.412], [1.19, 5.516, 14.532], [-4.579, 11.322, 14.568], [-5.746, 3.18, 14.585], [-2.293, 4.281, 14.621], [-2.212, 9.972, 14.672], [-5.623, 8.838, 14.651], [0.061, 2.98, 14.737], [-3.411, 1.782, 14.765], [-8.026, 4.164, 15.793], [2.417, 7.598, 15.802], [-4.535, 5.308, 15.8], [-1.04, 6.419, 15.851], [-6.906, 6.666, 15.852], [-3.418, 7.798, 15.915], [0.012, 8.955, 15.972], [-1.148, 0.841, 15.994], [-3.725, 2.777, 17.292], [-2.534, 10.882, 17.261], [-0.216, 3.911, 17.267], [-6.006, 9.708, 17.22], [-6.096, 4.144, 17.292], [-4.924, 12.24, 17.292], [-2.609, 5.284, 17.324], [0.889, 6.438, 17.301], [-0.29, 9.915, 18.525], [-3.752, 8.752, 18.485], [-1.46, 1.803, 18.527], [-7.235, 7.584, 18.457], [2.103, 8.544, 18.593], [-1.366, 7.378, 18.604], [-8.34, 5.073, 18.574], [-4.856, 6.234, 18.575], [-5.778, 3.189, 19.889], [-4.616, 11.312, 19.871], [-2.295, 4.335, 19.9], [1.185, 5.509, 19.874], [-3.394, 1.811, 19.993], [-2.23, 9.93, 19.975], [0.109, 2.966, 19.96], [-5.7, 8.769, 19.934], [2.409, 7.622, 21.156], [-1.07, 6.447, 21.17], [-8.022, 4.132, 21.157], [-4.536, 5.279, 21.164], [0.017, 8.981, 21.251], [-3.454, 7.806, 21.215], [-1.134, 0.861, 21.236], [-6.915, 6.636, 21.191], [-3.703, 2.739, 22.569], [-2.54, 10.881, 22.544], [-0.212, 3.915, 22.522], [-6.018, 9.722, 22.5], [-6.079, 4.108, 22.661], [-4.934, 12.253, 22.628], [-2.601, 5.26, 22.672], [0.865, 6.457, 22.633]]}}, {"contact_face": "(011)", "contact_strains_percent": [0.5, -6.4], "area_angstrom2": 43.0, "formula": "Cd12Si12Te16Zr16", "electron_barrier_eV": 1.15, "hole_barrier_eV": 0.09, "interface_energy_J_per_m2": 0.48, "k_mesh": [4, 4, 1], "largest_force_eV_per_angstrom": 0.054, "relaxation_settled": true, "thickest_mixed_layer_angstrom": 0.0, "contact_atoms": 28, "contact_atoms_over_3.6_angstrom_from_the_semiconductors": 20, "structure_from_the_learned_potential": {"lattice_angstrom": [[4.639, 4.639, 0.0], [-4.639, 4.639, 0.0], [-3.297, 1.334, 35.931]], "species": ["Si", "Si", "Si", "Si", "Zr", "Zr", "Zr", "Zr", "Te", "Te", "Cd", "Te", "Te", "Cd", "Cd", "Te", "Te", "Cd", "Cd", "Te", "Te", "Cd", "Cd", "Te", "Te", "Cd", "Cd", "Te", "Te", "Cd", "Cd", "Te", "Te", "Cd", "Te", "Te", "Zr", "Zr", "Zr", "Zr", "Si", "Si", "Si", "Si", "Zr", "Zr", "Zr", "Zr", "Si", "Si", "Si", "Si", "Zr", "Zr", "Zr", "Zr"], "cartesian_positions_angstrom": [[-1.212, 1.441, -15.162], [-0.842, 5.71, -15.164], [0.41, 7.697, -14.4], [0.764, 2.702, -14.4], [1.303, 5.208, -13.673], [-1.727, 3.584, -13.674], [-1.748, 6.884, -12.927], [-0.042, 0.539, -12.914], [2.443, 4.5, -11.124], [-2.384, 4.762, -11.124], [4.655, 4.642, -8.802], [0.002, 2.625, -8.227], [0.016, 6.656, -8.22], [-2.309, 2.319, -6.58], [2.327, 2.32, -6.592], [-2.32, 4.639, -4.92], [2.32, 4.639, -4.92], [4.639, 4.639, -3.28], [0.0, 4.639, -3.28], [0.0, 2.32, -1.64], [0.0, 6.959, -1.64], [2.32, 6.959, 0.0], [2.32, 2.32, 0.0], [-2.32, 4.639, 1.64], [2.32, 4.639, 1.64], [4.639, 4.639, 3.28], [0.0, 4.639, 3.28], [0.0, 2.32, 4.92], [0.0, 6.959, 4.92], [2.321, 6.952, 6.575], [2.32, 2.314, 6.59], [-2.02, 4.625, 8.218], [2.011, 4.641, 8.224], [-0.005, 9.26, 8.801], [-0.1, 7.033, 11.118], [0.157, 2.205, 11.119], [4.122, 4.693, 12.913], [-2.224, 6.401, 12.92], [1.075, 6.377, 13.665], [-0.55, 3.342, 13.666], [1.954, 3.887, 14.393], [-3.035, 4.239, 14.397], [-1.051, 5.489, 15.158], [3.214, 5.861, 15.159], [1.083, 1.748, 15.996], [-0.53, 7.997, 15.996], [-1.982, 3.32, 16.76], [1.046, 4.931, 16.762], [3.568, 5.452, 17.599], [-1.464, 5.845, 17.601], [0.54, 7.06, 18.325], [0.146, 2.816, 18.326], [2.668, 3.334, 19.168], [-3.581, 4.944, 19.165], [-0.395, 4.907, 19.928], [2.634, 6.522, 19.929]]}, "structure_relaxed_in_r2scan": {"lattice_angstrom": [[4.639, 4.639, 0.0], [-4.639, 4.639, 0.0], [-3.25, 1.374, 35.973]], "species": ["Si", "Si", "Si", "Si", "Zr", "Zr", "Zr", "Zr", "Te", "Te", "Cd", "Te", "Te", "Cd", "Cd", "Te", "Te", "Cd", "Cd", "Te", "Te", "Cd", "Cd", "Te", "Te", "Cd", "Cd", "Te", "Te", "Cd", "Cd", "Te", "Te", "Cd", "Te", "Te", "Zr", "Zr", "Zr", "Zr", "Si", "Si", "Si", "Si", "Zr", "Zr", "Zr", "Zr", "Si", "Si", "Si", "Si", "Zr", "Zr", "Zr", "Zr"], "cartesian_positions_angstrom": [[-1.244, 1.442, -15.188], [-0.853, 5.687, -15.186], [0.405, 7.67, -14.46], [0.736, 2.699, -14.454], [1.307, 5.18, -13.654], [-1.758, 3.598, -13.647], [-1.788, 6.898, -12.96], [-0.038, 0.501, -12.961], [2.476, 4.547, -11.131], [-2.377, 4.798, -11.128], [4.661, 4.651, -8.627], [0.008, 2.639, -8.234], [0.024, 6.661, -8.234], [-2.304, 2.319, -6.558], [2.335, 2.32, -6.567], [-2.32, 4.639, -4.92], [2.32, 4.639, -4.92], [4.639, 4.639, -3.28], [0.0, 4.639, -3.28], [0.0, 2.32, -1.64], [0.0, 6.959, -1.64], [2.32, 6.959, 0.0], [2.32, 2.32, 0.0], [-2.32, 4.639, 1.64], [2.32, 4.639, 1.64], [4.639, 4.639, 3.28], [0.0, 4.639, 3.28], [0.0, 2.32, 4.92], [0.0, 6.959, 4.92], [2.32, 6.944, 6.556], [2.319, 2.303, 6.565], [-2.024, 4.614, 8.232], [1.999, 4.63, 8.229], [-0.013, 9.254, 8.62], [-0.147, 7.011, 11.119], [0.101, 2.16, 11.122], [4.145, 4.671, 12.951], [-2.251, 6.42, 12.948], [1.048, 6.389, 13.638], [-0.535, 3.324, 13.644], [1.946, 3.896, 14.441], [-3.024, 4.227, 14.448], [-1.042, 5.484, 15.175], [3.203, 5.875, 15.178], [1.074, 1.763, 16.0], [-0.518, 7.992, 15.997], [-1.984, 3.336, 16.788], [1.055, 4.933, 16.787], [3.58, 5.456, 17.608], [-1.462, 5.86, 17.607], [0.561, 7.075, 18.352], [0.157, 2.84, 18.352], [2.682, 3.362, 19.172], [-3.555, 4.962, 19.173], [-0.383, 4.943, 19.96], [2.665, 6.536, 19.963]]}}], "notes_on_the_results": {"notes": ["in cells 1 and 2 the two interfaces together are rich in the semiconductor's anions, as the search could choose among a face's endings and add atoms; a real contact with fewer to draw on could have another barrier", "the search could add or remove atoms at the chemical potentials given, as if from a reservoir, and the interface energy includes what that gained; had the two crystals been their only source, with pure elements left over, the same cells would give 1.65 J/m², or less if those elements reacted in turn", "the calculated gap is 0.2 to 0.4 eV narrower than the measured one"]}, "run_times": ["structure search with the learned potential PET-MAD, 2 runs (56 to 162 atoms): 297 to 942 s each on 16 vCPUs (AMD EPYC).", "r²SCAN relaxation in our DFT code, 2 runs (56 to 162 atoms): 53 to 594 s each on 16 vCPUs (AMD EPYC, Intel Xeon).", "r²SCAN single point in our DFT code (162 atoms): 1,192 s on 60 vCPUs (Intel Xeon).", "r²SCAN single point in our DFT code (56 atoms): 47 s on 16 vCPUs (AMD EPYC)."]}